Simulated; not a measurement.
{"formula": "Ba2Zn2I", "space_group": "R-3m", "property": "optical response and colour of a metal", "method": {"name": "r²SCAN+rVV10", "program": "dft", "known_error": "In our tests on 21 metals, its reflectance near 633 nm missed the measured one by 4 percentage points in the median, but by 19 to 28 in copper, TiN and AuAl₂, and in an earlier test by 38 in VN."}, "notes": ["The spectrum is that of independent particles, without local fields or spin–orbit coupling. The free electrons' damping isn't calculated, but taken as 0.1 eV. The transitions between bands are smeared by 0.1 eV, and their lifetimes, which would smooth peaks and dips, are left out.", "A reflectance is a flat surface's at normal incidence, and the colour is that of its mirror reflection in daylight. They and ε are means over polarisations. The film is free-standing and has that mean ε, and the sunlight is AM1.5G. The sphere is far smaller than the wavelength, and a value for a range is a mean over photon energy. The dip is the lowest clear local minimum from 390 to 750 nm, and its place is only rough.", "The lowest plasmon is taken as the first energy at which ε₁ rises through zero with an ε₂ under 2, or under 5 if that zero is sharp. The strongest peak of energy loss can lie far higher. Over 8 eV ε₁ often grazes zero, so the plasmon can be many eV wide, and another zero could have counted. Its energy hasn't been tested against measurement."], "values": {"unscreened_plasma_energy_of_free_electrons_eV": 2.83, "least_unscreened_plasma_energy_over_polarisations_eV": 1.52, "polarisation_of_plasmon_and_onset": "across c", "lowest_plasmon_eV": 10.47, "interband_onset_eV": null, "reflectance_percent": {"450 nm": 20, "550 nm": 44, "633 nm": 44, "650 nm": 46}, "permittivity_at_633_nm": {"ε1": -1.7, "ε2": 7.0}, "dip_in_reflectance": {"wavelength_nm": 440, "reflectance_percent": 19}, "interband_ε2": {"0.5 eV": 25, "0.75 eV": 26, "1 eV": 21, "1.25 eV": 12, "1.5 eV": 9.4, "2 eV": 6.8, "3 eV": 4.5, "5 eV": 4.6}, "plasmonic_quality_−ε1/ε2_at_633_nm": 0.24, "colour_CIELAB": {"L*": 71, "a*": -4, "b*": 27, "C*": 27}, "sunlight_absorbed_by_an_opaque_piece_percent": 54, "daylight_through_a_10_nm_film_percent": 59, "width_of_hyperbolic_range_eV": 0.0, "absorption_of_a_small_sphere_in_water_um2_per_um3": {"400 to 700 nm": 31, "700 to 1350 nm": 8.8}, "mean_interband_ε2_from_800_to_2500_nm": 19}, "structure": {"cell": {"a": 4.613, "c": 27.998}, "sites": [["Ba", "6c", 0, 0, 0.4232], ["Zn", "6c", 0, 0, 0.167], ["I", "3a", 0, 0, 0]], "relaxed_in": "r²SCAN+rVV10", "starting_structure": "a calculated one from the Alexandria database"}, "ground_state": {"method": "r²SCAN+rVV10", "program": "dft", "energy_above_hull_meV_per_atom": 0, "magnetic_order": "none"}, "notes_on_the_results": {"notes": ["The free electrons' plasma energy is 2.83 eV (3.3 across c and 1.5 along c). The plasmon is given for light polarised across c, where the crystal conducts best. That polarisation's ε₁ first rises through zero at 0.52 eV, but with an ε₂ of 41 that is too damped to count as a plasmon. The lowest zero that is sharp, or has little loss, is the plasmon at 10.47 eV. By axis, the lowest plasmons are: none under 8 eV (a zero at 0.52 eV is too damped) across c and 4.24 eV (a zero at 0.31 eV is too damped) along c.", "Up to 8 eV, the mean ε₂ of the transitions between bands has local peaks of 29 at 0.6 eV, 6.7 at 3.2 eV, 4.6 at 5.0 eV and 4.6 at 7.4 eV. For light polarised across c, the ε₂ of the transitions between bands is already over 1 at 0.3 eV, the lowest energy that is looked at, so no onset is given. A clear window, in which it stays under 1 just above the plasmon, is looked for only where the plasmon lies under 5 eV.", "At 633 nm, by axis, ε is −3.7 + 6.9i across c and 2.4 + 7.2i along c. Depending on the polarisation, it reflects 51% across c and 31% along c, a contrast of 20 points.", "Between 0.5 and 5 eV, a small sphere of it in water absorbs with its most prominent peak at 2.35 eV, where its cross-section for each volume is 48 μm² per μm³ and ε is −2.4 + 3.6i for the polarisation that absorbs most. The sphere's plasmon needs ε₁ near −3.5 and a small ε₂.", "From 0.53 eV to 2.66 eV, ε₁ is negative for one polarisation and positive for another, and that is the widest of several such stretches. But to count as hyperbolic it has to be larger in size than ε₂ in both, and no such range is 0.05 eV wide. Within that stretch it comes nearest at 1.32 eV, where ε is −11 + 13i across c and 7.5 + 5.5i along c."]}, "run_times": {"this_property": ["r²SCAN+rVV10 single point with independent-particle optics (5 atoms, 432 k-points, 88 bands, k·p interpolation between the k-points): 64 s on 4 vCPUs (Intel Xeon)."]}}